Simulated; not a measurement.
{"formula": "Ba3As14", "space_group": "P2_1/c", "property": "spin–orbit splittings at the band edges", "method": {"name": "r²SCAN with spin–orbit coupling", "program": "dft", "known_error": "In our tests on 11 semiconductors with no atom heavier than tellurium, r²SCAN's split-off energies were typically 5% under the measured ones (in Carrier and Wei, arXiv:cond-mat/0403409), while its gaps are usually too narrow, and its spin splittings have had only one test against measurement (Sakano et al., arXiv:1205.3005)."}, "notes": ["The bands, and so the gap, were made self-consistent with spin–orbit coupling, with no atom moved.", "The crystal has an inversion, which with time reversal keeps every level twofold, so no band's spins are split.", "Coordinates of k are in the reciprocal axes of the conventional cell.", "The remaining notes are on the crystal's structure and ground state.", "The gap in r²SCAN+rVV10 is typically 20 to 30% too narrow, by our tests."], "values": {"r²SCAN_gap_without_the_coupling_eV": 1.41, "r²SCAN_gap_with_the_coupling_eV": 1.41, "valence_top_at": "near k = (0.44, 0.21, −0.48)", "conduction_bottom_at": "near k = (0.46, 0.17, −0.17)", "valence_spin_splitting_meV": 0, "valence_spin_splitting_coefficient_α_eV_Å": 0, "conduction_spin_splitting_meV": 0, "conduction_spin_splitting_coefficient_α_eV_Å": 0}, "structure": {"cell": {"a": 6.866, "b": 13.671, "c": 12.18, "beta": 124.09}, "sites": [["Ba", "2a", 0, 0, 0], ["Ba", "4e", 0.1816, 0.1565, 0.3742], ["As", "4e", 0.0409, 0.1437, 0.639], ["As", "4e", 0.2587, 0.2213, 0.1322], ["As", "4e", 0.2932, 0.5031, 0.1855], ["As", "4e", 0.3155, 0.079, 0.8724], ["As", "4e", 0.3438, 0.7183, 0.7202], ["As", "4e", 0.3539, 0.686, 0.5265], ["As", "4e", 0.3899, 0.5595, 0.8238]], "relaxed_in": "r²SCAN+rVV10", "starting_structure": "a measured one from the Crystallography Open Database"}, "ground_state": {"method": "r²SCAN+rVV10", "program": "dft", "energy_above_hull_meV_per_atom": 0, "magnetic_order": "none"}, "notes_on_the_results": {"notes": ["Without the coupling, neither edge is a threefold level that lies clear of the other bands, so no split-off energy is given."]}, "run_times": {"this_property": ["r²SCAN single point (34 atoms, 12 k-points): 34 s on 4 vCPUs (AMD EPYC).", "r²SCAN single point (34 atoms, 54 k-points): 30 s on 16 vCPUs (AMD EPYC).", "r²SCAN single point with band energies, 3 runs (34 atoms, 12 k-points): from 56 s (bands at 49 k-points) to 66 s (bands at 55 k-points) on 16 vCPUs (AMD EPYC), summing to 3.1 min.", "r²SCAN+SOC single point with band energies (34 atoms, 12 k-points, with a search for the band edges over many further k-points): 78 s on 16 vCPUs (AMD EPYC).", "Together these used 80 vCPU-minutes."]}}